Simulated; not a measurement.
{"material": "amorphous Ga₀.₉Dy₀.₁O₁.₅ on SiGe₃", "family": "amorphous insulators on silicon, germanium and other cubic channels", "design": {"channel": "SiGe3", "host": "Ga", "guest": "Dy", "share": 0.1, "nitrogen": 0}, "what": "one cell of amorphous Ga₀.₉Dy₀.₁O₁.₅", "formula": "Dy5Ga43O72", "method": "Quenched from the melt with the learned potential PET-MAD, which also gave the vibrations, and relaxed with its cell in r²SCAN (our DFT code). The gap with vibrations is from one snapshot, so its difference from the gap at rest is noisy. A gap is at Γ. It passes over one filled level for every 20 anions, and up to as many empty ones that are spread over fewer than ten atoms. The optical permittivity is from r²SCAN in VASP.", "check_against_measurements": {"summary": "This method failed its check, against internal photoemission from one group on 12 channels and photoemission from seven groups on silicon. Between channels, a change in the insulator's conduction edge over the channel's valence edge was 0.68 eV off (root mean square), where 0.5 was allowed and predicting no change gives 0.70. A change of insulator was 0.69 eV off for electrons, against 0.64, and 0.87 for holes, against 0.92. Without silica, both were about twice as far off as predicting no change. Against internal photoemission, the conduction edges of insulators other than silica lay 0.5 eV too low on silicon, on average, and 0.5 eV too high on germanium. Barriers for holes were 0.7 eV too high on average, and Al₂O₃'s and HfO₂'s on silicon 0.9 to 2.3 eV too high. Nine of the alloy channels weren't compared, SiGe among them. The channel's gap, which the barrier for electrons subtracts, is unchecked, as are the density, the permittivity and the bonds.", "properties": {}}, "known_limit": "Where our DFT code holds a lanthanide's 4f shell in the core, it uses pslibrary's PAW files with an added f projector. That projector was set by agreement with VASP, so a repeat in VASP isn't wholly independent.", "caveats": ["The learned potential treated Dy as Y. DFT has Dy with its 4f shell in the core, so the edges leave out any 4f levels.", "By our own rule, a cell is partly crystallised if its cations' strongest Bragg peak is over half a perfect crystal's. Glassy ones have 0.15 to 0.4 of it, and some lie between.", "The hybrid's gaps of these glasses can miss those of real films by about 2 eV either way. Silica's is 9.9 eV against a measured 8.9 (Afanas'ev and Stesmans, 2000)."], "quench_ps": 14.4, "partly_crystallised": false, "density_g_cm3": 5.335, "optical_permittivity_zz": 3.431, "gap_ev": {"r2scan": 2.521, "hse06": 3.675, "dielectric_dependent_pbe0": 4.829, "dielectric_dependent_pbe0_with_vibrations": 4.796}, "cations": {"Dy": {"anions_around": 6.6, "median_bond_angstrom": 2.347}, "Ga": {"anions_around": 4.326, "median_bond_angstrom": 1.872}}, "largest_force_left_ev_angstrom": 0.017, "structure_from_learned_potential": {"lattice_angstrom": [[11.559, 0.0, 0.0], [0.0, 11.559, 0.0], [0.0, 0.0, 11.559]], "sites_fractional": [["O", 0.2452, 0.5177, 0.3513], ["O", 0.7903, 0.0342, 0.1767], ["O", 0.2528, 0.5541, 0.8366], ["O", 0.5428, 0.0988, 0.0915], ["O", 0.666, 0.3614, 0.4245], ["Ga", 0.6692, 0.8591, 0.3745], ["Ga", 0.8422, 0.5408, 0.3256], ["O", 0.2217, 0.9174, 0.6023], ["O", 0.4554, 0.3524, 0.3377], ["Ga", 0.6064, 0.6602, 0.1858], ["O", 0.3118, 0.7657, 0.4058], ["O", 0.1555, 0.028, 0.8237], ["Ga", 0.7442, 0.4805, 0.708], ["O", 0.1166, 0.0834, 0.2241], ["Ga", 0.7988, 0.7584, 0.7454], ["O", 0.7882, 0.6078, 0.7977], ["Ga", 0.1995, 0.8751, 0.8501], ["O", 0.2745, 0.1372, 0.6484], ["O", 0.686, 0.37, 0.8048], ["Ga", 0.2423, 0.2918, 0.6637], ["Ga", 0.7395, 0.2218, 0.4104], ["Ga", 0.5649, 0.1137, 0.591], ["Ga", 0.2608, 0.1414, 0.8687], ["Ga", 0.591, 0.2454, 0.0441], ["Ga", 0.8161, 0.9992, 0.809], ["O", 0.9113, 0.014, 0.6805], ["O", 0.3059, 0.4738, 0.074], ["O", 0.5525, 0.2472, 0.6796], ["Ga", 0.4674, 0.1958, 0.335], ["O", 0.5495, 0.5117, 0.151], ["Ga", 0.5609, 0.8276, 0.6334], ["O", 0.8931, 0.7736, 0.617], ["O", 0.1109, 0.3664, 0.2148], ["Ga", 0.829, 0.7417, 0.144], ["O", 0.1361, 0.2381, 0.413], ["Ga", 0.5912, 0.4168, 0.2803], ["Ga", 0.5264, 0.3413, 0.8129], ["O", 0.9421, 0.8584, 0.1448], ["O", 0.3059, 0.6175, 0.6135], ["O", 0.6783, 0.5652, 0.3157], ["Ga", 0.2463, 0.0965, 0.1265], ["Ga", 0.7326, 0.2395, 0.7082], ["Ga", 0.4496, 0.9901, 0.9865], ["Ga", 0.1888, 0.3901, 0.4306], ["O", 0.444, 0.1591, 0.4901], ["Ga", 0.4825, 0.776, 0.8902], ["O", 0.1279, 0.7457, 0.7798], ["O", 0.8421, 0.3618, 0.6515], ["O", 0.0274, 0.5468, 0.6555], ["O", 0.6975, 0.8693, 0.6978], ["Ga", 0.16, 0.6542, 0.6574], ["O", 0.9172, 0.0299, 0.9458], ["Ga", 0.395, 0.5889, 0.7569], ["Ga", 0.2141, 0.1222, 0.3463], ["Ga", 0.8074, 0.5869, 0.9593], ["O", 0.6623, 0.3183, 0.1747], ["O", 0.4828, 0.5593, 0.4446], ["O", 0.3316, 0.968, 0.1036], ["O", 0.4466, 0.4445, 0.7236], ["O", 0.4894, 0.332, 0.9627], ["Ga", 0.9583, 0.6483, 0.5433], ["Dy", 0.0917, 0.0654, 0.6438], ["O", 0.1492, 0.6401, 0.1385], ["Ga", 0.342, 0.0209, 0.5574], ["O", 0.5627, 0.8806, 0.9724], ["O", 0.8481, 0.8496, 0.8637], ["O", 0.8916, 0.1878, 0.3665], ["O", 0.0264, 0.4208, 0.4505], ["O", 0.2717, 0.2976, 0.8204], ["O", 0.284, 0.9929, 0.4041], ["Ga", 0.1717, 0.8524, 0.4585], ["O", 0.4897, 0.727, 0.7322], ["O", 0.3357, 0.1652, 0.2484], ["O", 0.7124, 0.6681, 0.0592], ["Ga", 0.0561, 0.7441, 0.2119], ["Ga", 0.0763, 0.3019, 0.066], ["O", 0.3493, 0.8631, 0.8871], ["O", 0.1033, 0.4268, 0.9726], ["Dy", 0.3756, 0.8597, 0.2554], ["O", 0.0252, 0.9689, 0.4808], ["O", 0.1121, 0.8534, 0.3046], ["O", 0.8547, 0.4497, 0.0019], ["O", 0.8326, 0.5858, 0.4767], ["O", 0.9222, 0.6587, 0.252], ["Ga", 0.2558, 0.4185, 0.923], ["Dy", 0.9537, 0.0016, 0.2966], ["O", 0.5494, 0.9317, 0.2942], ["Ga", 0.9923, 0.3924, 0.6096], ["Dy", 0.4956, 0.3863, 0.5361], ["Ga", 0.8084, 0.3479, 0.108], ["Ga", 0.9608, 0.873, 0.9783], ["O", 0.7057, 0.7773, 0.2441], ["O", 0.8723, 0.4042, 0.2575], ["O", 0.6115, 0.7645, 0.4899], ["Ga", 0.8842, 0.9231, 0.5537], ["Ga", 0.6398, 0.6049, 0.472], ["O", 0.6207, 0.1442, 0.3277], ["O", 0.2936, 0.3828, 0.5479], ["Ga", 0.6344, 0.0404, 0.2059], ["O", 0.4504, 0.7094, 0.1617], ["O", 0.7172, 0.1538, 0.5579], ["O", 0.102, 0.7088, 0.5123], ["O", 0.1128, 0.833, 0.9815], ["O", 0.0819, 0.2724, 0.6588], ["Dy", 0.103, 0.6346, 0.9445], ["Ga", 0.4318, 0.5706, 0.0669], ["O", 0.9398, 0.2362, 0.1114], ["O", 0.4917, 0.9702, 0.6029], ["O", 0.193, 0.1961, 0.0163], ["Ga", 0.9888, 0.3108, 0.3264], ["O", 0.9286, 0.6877, 0.0004], ["O", 0.4616, 0.6195, 0.9197], ["Ga", 0.3384, 0.6194, 0.4522], ["Ga", 0.2007, 0.4999, 0.196], ["Ga", 0.8427, 0.1179, 0.05], ["O", 0.6362, 0.5259, 0.6067], ["O", 0.4072, 0.1057, 0.8925], ["O", 0.8013, 0.9332, 0.4182], ["O", 0.7128, 0.1117, 0.795], ["O", 0.7444, 0.2281, 0.9996]]}, "structure_after_r2scan": {"lattice_angstrom": [[11.492, -0.033, -0.07], [-0.033, 11.644, 0.011], [-0.07, 0.011, 11.545]], "sites_fractional": [["O", 0.2449, 0.5188, 0.35], ["O", 0.7917, 0.0319, 0.1799], ["O", 0.2475, 0.5548, 0.8236], ["O", 0.5418, 0.0962, 0.0927], ["O", 0.6638, 0.3601, 0.425], ["Ga", 0.6725, 0.8547, 0.3721], ["Ga", 0.8429, 0.5385, 0.328], ["O", 0.223, 0.9183, 0.6059], ["O", 0.4514, 0.3521, 0.3371], ["Ga", 0.6081, 0.6576, 0.1843], ["O", 0.3108, 0.7651, 0.403], ["O", 0.1537, 0.031, 0.8221], ["Ga", 0.7469, 0.4807, 0.7072], ["O", 0.1155, 0.075, 0.2237], ["Ga", 0.8012, 0.7595, 0.7509], ["O", 0.7892, 0.6078, 0.7981], ["Ga", 0.1981, 0.8784, 0.8425], ["O", 0.2765, 0.1379, 0.6468], ["O", 0.6893, 0.3706, 0.8044], ["Ga", 0.2438, 0.2904, 0.661], ["Ga", 0.7396, 0.2229, 0.4109], ["Ga", 0.5662, 0.1153, 0.5899], ["Ga", 0.2567, 0.1448, 0.872], ["Ga", 0.5876, 0.2422, 0.045], ["Ga", 0.8171, 0.001, 0.8128], ["O", 0.9136, 0.0111, 0.6866], ["O", 0.2977, 0.4858, 0.0644], ["O", 0.5536, 0.2477, 0.6791], ["Ga", 0.4667, 0.1969, 0.334], ["O", 0.5427, 0.5126, 0.1514], ["Ga", 0.5644, 0.8296, 0.6308], ["O", 0.895, 0.7726, 0.6222], ["O", 0.1102, 0.3726, 0.2107], ["Ga", 0.8306, 0.7371, 0.1398], ["O", 0.1371, 0.2386, 0.4031], ["Ga", 0.587, 0.4175, 0.2803], ["Ga", 0.5291, 0.3412, 0.8124], ["O", 0.9429, 0.855, 0.1451], ["O", 0.3103, 0.6185, 0.6116], ["O", 0.6782, 0.5629, 0.3155], ["Ga", 0.2432, 0.094, 0.125], ["Ga", 0.7346, 0.241, 0.7081], ["Ga", 0.447, 0.9891, 0.9869], ["Ga", 0.19, 0.3891, 0.4258], ["O", 0.445, 0.1604, 0.4892], ["Ga", 0.4821, 0.7798, 0.8855], ["O", 0.1287, 0.7453, 0.7798], ["O", 0.8427, 0.3623, 0.6492], ["O", 0.0283, 0.5426, 0.6562], ["O", 0.7015, 0.8704, 0.6982], ["Ga", 0.1643, 0.6443, 0.6658], ["O", 0.9193, 0.0334, 0.9503], ["Ga", 0.3996, 0.5891, 0.7535], ["Ga", 0.214, 0.1182, 0.3452], ["Ga", 0.8111, 0.5813, 0.9591], ["O", 0.6566, 0.3204, 0.1747], ["O", 0.4828, 0.5586, 0.4427], ["O", 0.3293, 0.9661, 0.1042], ["O", 0.4478, 0.4441, 0.7239], ["O", 0.4911, 0.332, 0.9613], ["Ga", 0.9603, 0.6494, 0.5486], ["Dy", 0.0907, 0.0691, 0.6422], ["O", 0.1523, 0.6481, 0.1431], ["Ga", 0.3425, 0.0214, 0.5585], ["O", 0.5624, 0.8826, 0.9706], ["O", 0.8464, 0.8514, 0.8709], ["O", 0.8908, 0.187, 0.3669], ["O", 0.0271, 0.4183, 0.4477], ["O", 0.2683, 0.2983, 0.8192], ["O", 0.2847, 0.991, 0.4054], ["Ga", 0.1741, 0.8482, 0.4645], ["O", 0.4933, 0.7291, 0.7296], ["O", 0.335, 0.1617, 0.2469], ["O", 0.7131, 0.6613, 0.057], ["Ga", 0.0539, 0.7429, 0.2194], ["Ga", 0.0739, 0.3065, 0.0636], ["O", 0.3489, 0.8664, 0.8827], ["O", 0.0974, 0.4283, 0.9661], ["Dy", 0.3795, 0.8599, 0.2548], ["O", 0.0232, 0.9735, 0.486], ["O", 0.0986, 0.8512, 0.3179], ["O", 0.8533, 0.4444, 0.0044], ["O", 0.8342, 0.5884, 0.4772], ["O", 0.9219, 0.6523, 0.2489], ["Ga", 0.2479, 0.4228, 0.9137], ["Dy", 0.9529, 0.9987, 0.3018], ["O", 0.5526, 0.9294, 0.2939], ["Ga", 0.9931, 0.3913, 0.606], ["Dy", 0.4959, 0.3865, 0.5355], ["Ga", 0.8051, 0.346, 0.1115], ["Ga", 0.9636, 0.8792, 0.9817], ["O", 0.7088, 0.7741, 0.2419], ["O", 0.8689, 0.402, 0.2604], ["O", 0.6124, 0.7634, 0.4886], ["Ga", 0.8849, 0.9215, 0.559], ["Ga", 0.6404, 0.6045, 0.4718], ["O", 0.6202, 0.1447, 0.3273], ["O", 0.2937, 0.3822, 0.5458], ["Ga", 0.6353, 0.0405, 0.2079], ["O", 0.4525, 0.7126, 0.1599], ["O", 0.719, 0.1548, 0.5584], ["O", 0.1056, 0.7065, 0.5196], ["O", 0.1147, 0.8379, 0.9779], ["O", 0.082, 0.2706, 0.6537], ["Dy", 0.1094, 0.6431, 0.9483], ["Ga", 0.4289, 0.5764, 0.0644], ["O", 0.9411, 0.2374, 0.1176], ["O", 0.4943, 0.9712, 0.602], ["O", 0.1876, 0.1965, 0.0174], ["Ga", 0.9884, 0.308, 0.3228], ["O", 0.9324, 0.6816, 0.9989], ["O", 0.4561, 0.6246, 0.9165], ["Ga", 0.3383, 0.6197, 0.4509], ["Ga", 0.1996, 0.5048, 0.1942], ["Ga", 0.8446, 0.1184, 0.0557], ["O", 0.6367, 0.525, 0.6062], ["O", 0.4032, 0.1083, 0.8989], ["O", 0.8023, 0.9297, 0.4215], ["O", 0.7158, 0.1141, 0.796], ["O", 0.7427, 0.2247, 0.0054]]}, "run_times": ["r²SCAN and HSE06 on the channel's crystal in our DFT code (8 atoms): 227 s on 16 vCPUs (AMD EPYC).", "melt, quench and vibrations of the glass with PET-MAD, 6 runs (120 atoms): 1,575 to 2,671 s each on 4 vCPUs (AMD EPYC, Intel Xeon).", "r²SCAN relaxation of the glass in our DFT code, 6 runs (120 atoms): 193 to 624 s each on 16 vCPUs (AMD EPYC, Intel Xeon).", "levels of the glass in our DFT code, once with HSE06 and twice with dielectric-dependent PBE0, 6 runs (120 atoms): 369 to 720 s each on 16 vCPUs (AMD EPYC).", "melt and quench of the insulator on the channel with PET-MAD, 10 runs (249 atoms): 960 to 1,653 s each on 16 vCPUs (AMD EPYC, Intel Xeon).", "r²SCAN relaxation of the stack in our DFT code, 10 runs (249 atoms): 240 to 558 s each on 16 vCPUs (AMD EPYC, Intel Xeon)."]}